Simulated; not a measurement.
{"formula": "PbTe2", "space_group": "Pa-3", "property": "large polarons", "method": {"name": "r²SCAN+rVV10, by Fröhlich's model and Feynman's solution of it, from the band masses, the Born charges and the vibrations at Γ, with the response to a field in r²SCAN", "program": "dft", "known_error": "In our tests on six simple semiconductors and halides, the electrons' coupling lay within 20% of the value that follows from measurements in five (listed by Devreese, arXiv:cond-mat/0004497) and was half of it in CuCl (whose measured phonon we took from memory), and holes, edges of d or f bands and compounds of Pb, Bi or Po weren't tested."}, "notes": ["Spin–orbit coupling is left out. Where an edge is made of the levels of Pb or Te, other than s levels, it can change that carrier's mass severalfold, and the other values change with the mass.", "Masses are in electron masses, at the polar phonons' energy from each band edge, and α is the Fröhlich coupling. The model leaves out short-range forces, which can trap a carrier whatever its α.", "Here k is in the reciprocal vectors of the cell that is given.", "The remaining notes are on the crystal's structure and ground state.", "Without spin–orbit coupling, the gap in r²SCAN+rVV10 of a compound of Pb, Bi or Po can be far wider than the real one, as it is in PbTe and Bi₂Te₃.", "With spin–orbit coupling a gap in r²SCAN+rVV10 is usually too narrow, so it needn't be nearer the real one than the gap without."], "caution": "Some of these results are doubtful; see the notes after them.", "values": {"electron_frohlich_coupling": 0.717, "electron_polaron_binding_meV": 9.0, "electron_polaron_mass_m_e": 0.45, "hole_frohlich_coupling": 0.493, "hole_polaron_binding_meV": 6.2, "hole_polaron_mass_m_e": 0.21, "mean_longitudinal_polar_phonon_meV": 12}, "structure": {"cell": {"a": 7.683}, "sites": [["Pb", "4a", 0, 0, 0], ["Te", "8c", 0.3964, 0.3964, 0.3964]], "relaxed_in": "r²SCAN+rVV10", "starting_structure": "a calculated one from the Alexandria database"}, "ground_state": {"method": "r²SCAN+rVV10", "program": "dft", "energy_above_hull_meV_per_atom": 69, "magnetic_order": "none"}, "notes_on_the_results": {"notes": ["ε∞ is 13.80 and ε₀ is 25.6, and 1/ε∞ − 1/ε₀, as a mean over directions, is 0.0334. The longitudinal polar modes that screen most lie at about 13 meV.", "Electrons, at a point near k = (0.33, 0.33, 0.33): the conductivity mass is 0.39, and α uses ⟨√m⟩² = 0.42. Summed over the polar modes, α is 0.72, and with a mean phonon of 12 meV the length √(ħ/2mω) is 27.1 Å. The polaron is bound by 9.0 meV, and its mass is 0.45. Another valley at a point near k = (0.48, 0.11, 0), 0.10 eV further from the gap, is left out.", "Holes, at Γ: the conductivity mass is 0.20, and α uses ⟨√m⟩² = 0.20, over 3 bands. Summed over the polar modes, α is 0.49, and with a mean phonon of 12 meV the length √(ħ/2mω) is 39.4 Å. The polaron is bound by 6.2 meV, and its mass is 0.21. By direction and band, the masses run from about 0.11 to 0.36 or more, so one mass stands for them only roughly.", "The lowest vibration at Γ, at 16 cm⁻¹, is too near zero to tell whether the crystal would distort.", "With so narrow a calculated gap, ε∞ and a light band's mass can be far off, and the polarons' values with them.", "Spin–orbit coupling closes the gap in r²SCAN+rVV10, so these values, which leave it out, may be far off.", "The remaining notes are on the crystal's structure and ground state.", "Another structure of this formula, one built by analogy with a form of PbSe₂, in space group I4/mcm, lies 19 meV per atom below the crystal.", "Spin–orbit coupling takes the ground state's density of states at the Fermi level from 0.00 to 0.04 per eV per atom."]}, "run_times": {"this_property": ["r²SCAN+rVV10 finite-difference Γ-point phonons with their ground state (12 atoms, 5×5×5 k-mesh): 1.8 min on 16 vCPUs (Intel Xeon).", "r²SCAN DFPT permittivity and Born charges with their ground state (12 atoms, 5×5×5 k-mesh, further k-points of its own for the field's response): 99 s on 16 vCPUs (AMD EPYC).", "r²SCAN+rVV10 single point with band energies, 2 runs (12 atoms, 54 k-points): 10 s (bands at 134 k-points) and 16 s (bands at 56 k-points) on 16 vCPUs.", "r²SCAN+rVV10 single point with band energies, 4 runs (12 atoms, 54 k-points): from 12 s (bands at 1 k-point) to 29 s (bands at 20 k-points) on 4 vCPUs (Intel Xeon), summing to 78 s.", "Together these used 67 vCPU-minutes."]}}